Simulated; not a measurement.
{"formula": "MoRhIr2", "space_group": "Ama2", "property": "plasma frequency and Fermi velocity", "method": {"name": "r²SCAN", "program": "The DFT code and BoltzTraP2 26.3.1", "known_error": "In our tests on 28 metals, its plasma frequencies missed the measured ones by 13% in the median and were mostly too high, most of all in the magnets Fe and FeSn, at 1.7 and 2.6 times the measured."}, "notes": ["BoltzTraP2 interpolated the bands from 2031 irreducible k-points. The sums over the Fermi surface are at 300 K, without spin–orbit coupling. The plasma frequency is Drude's, unscreened. All electrons are taken to have one mean free path λ, which isn't calculated. Correlations that make electrons heavier are left out."], "structure": {"cell": {"a": 4.373, "b": 9.513, "c": 5.483}, "sites": [["Mo", "4b", 0.25, 0.1673, 0], ["Rh", "4b", 0.25, 0.4173, 0.2525], ["Ir", "4b", 0.25, 0.1665, 0.502], ["Ir", "4b", 0.25, 0.4176, 0.7524]], "relaxed_in": "r²SCAN", "starting_structure": "a calculated one from the Open Quantum Materials Database"}, "values": {"plasma_frequency_eV": 5.0, "rms_fermi_velocity_1e5_m_per_s": 4.7, "resistivity_times_mean_free_path_1e-16_ohm_m2": 9.96, "lowest_plasma_frequency_eV": 4.6, "highest_plasma_frequency_eV": 5.31, "resistivity_times_mean_free_path_along_best_axis_1e-16_ohm_m2": 9.24, "resistivity_times_mean_free_path_along_worst_axis_1e-16_ohm_m2": 10.8}, "ground_state": {"method": "r²SCAN", "program": "dft", "energy_above_hull_meV_per_atom": 0, "magnetic_order": "none"}, "notes_on_the_results": {"notes": ["The plasma frequency is 5.31 eV along c, 5.07 along b and 4.60 along a, with a root mean square of 5.00. On their own k-mesh, these sums have 0.62 states per eV and atom at the Fermi level.", "The resistivity times λ is 9.24 × 10⁻¹⁶ Ω m² along c, 9.92 along b and 10.8 along a, with a harmonic mean of 9.96."]}, "run_times": {"this_property": ["r²SCAN single point with band energies (8 atoms, 441 k-points, bands at 125 k-points): 15 s on 4 vCPUs (AMD EPYC).", "r²SCAN single point with band energies, 7 runs (8 atoms, 441 k-points): from 14 s (bands at 301 k-points) to 32 s (bands at 1,016 k-points) on 16 vCPUs (AMD EPYC), summing to 2.5 min.", "BoltzTraP2, band interpolation and Boltzmann transport, 4 runs (8 atoms, 8 bands): from 5 s (125 irreducible k-points) to 29 s (2,031 irreducible k-points) on 4 vCPUs (AMD EPYC), summing to 49 s.", "Together these used 45 vCPU-minutes."]}}